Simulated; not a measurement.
{"formula": "Sr2InF7", "space_group": "P2_1/c", "property": "infrared spectrum", "method": {"name": "r²SCAN, from the harmonic vibrations at Γ and the Born charges", "program": "dft", "known_error": "In our tests of r²SCAN on 200 measured infrared and Raman lines of 41 crystals, half of the frequencies were within 1.6% and nine in ten within 7%, soft ones worst, but no intensity was compared with a measurement."}, "notes": ["By symmetry, the optical modes are 30Ag + 30Bg, seen in Raman spectra alone; and 29Au + 28Bu, seen in infrared spectra alone.", "Only a few kinds of bond are examined in naming a mode's motion, so it may also stretch others.", "The lines are at their harmonic, transverse frequencies. Stability away from Γ wasn't calculated. Intensities are areas, averaged over directions and for a mole of the formula as it's written. A relative one has the largest as 100, and is null where symmetry forbids the line. Brackets give the direction of the field that is absorbed. Only the main shares of the kinetic energy are given.", "The remaining notes are on the crystal's structure and ground state.", "The gap of a halide in r²SCAN is typically 25 to 35% too narrow, by our tests."], "structure": {"cell": {"a": 5.46, "b": 12.288, "c": 8.302, "beta": 90.65}, "sites": [["Sr", "4e", 0.2366, 0.0622, 0.3244], ["Sr", "4e", 0.2359, 0.7211, 0.4457], ["In", "4e", 0.2795, 0.1251, 0.7874], ["F", "4e", 0.0126, 0.2448, 0.3065], ["F", "4e", 0.0139, 0.1043, 0.5899], ["F", "4e", 0.2003, 0.5419, 0.2879], ["F", "4e", 0.2079, 0.1414, 0.0348], ["F", "4e", 0.368, 0.5729, 0.6256], ["F", "4e", 0.4941, 0.1042, 0.5745], ["F", "4e", 0.4947, 0.229, 0.2981]], "relaxed_in": "r²SCAN", "starting_structure": "a measured one from the Crystallography Open Database"}, "values": {"infrared_active_lines": 57, "strongest_line_cm-1": 251, "its_intensity_km_per_mol": 315, "total_intensity_km_per_mol": 2165, "highest_polar_longitudinal_frequency_cm-1": 481, "lines": [{"frequency_cm-1": 65, "symmetry": "Ag", "relative_intensity": null, "raman_active": true, "kinetic_energy": "In 38%, Sr 36%, F 26%", "motion": "shifts InF₇ groups"}, {"frequency_cm-1": 66, "symmetry": "Au (∥ b)", "relative_intensity": 0, "raman_active": false, "kinetic_energy": "F 43%, Sr 37%, In 20%"}, {"frequency_cm-1": 75, "symmetry": "Ag", "relative_intensity": null, "raman_active": true, "kinetic_energy": "Sr 37%, In 36%, F 27%", "motion": "shifts InF₇ groups"}, {"frequency_cm-1": 77, "symmetry": "Au (∥ b)", "relative_intensity": 0, "raman_active": false, "kinetic_energy": "Sr 45%, F 29%, In 26%"}, {"frequency_cm-1": 79, "symmetry": "Ag", "relative_intensity": null, "raman_active": true, "kinetic_energy": "F 40%, In 36%, Sr 23%"}, {"frequency_cm-1": 81, "symmetry": "Bg", "relative_intensity": null, "raman_active": true, "kinetic_energy": "F 81%"}, {"frequency_cm-1": 90, "symmetry": "Ag", "relative_intensity": null, "raman_active": true, "kinetic_energy": "F 60%, Sr 36%"}, {"frequency_cm-1": 98, "symmetry": "Bg", "relative_intensity": null, "raman_active": true, "kinetic_energy": "F 40%, In 36%, Sr 25%", "motion": "shifts InF₇ groups"}, {"frequency_cm-1": 100, "symmetry": "Ag", "relative_intensity": null, "raman_active": true, "kinetic_energy": "Sr 72%, F 19%"}, {"frequency_cm-1": 100, "symmetry": "Bg", "relative_intensity": null, "raman_active": true, "kinetic_energy": "In 49%, Sr 29%, F 21%"}, {"frequency_cm-1": 102, "symmetry": "Bu (⊥ b)", "relative_intensity": 12, "raman_active": false, "kinetic_energy": "F 43%, Sr 32%, In 24%"}, {"frequency_cm-1": 106, "symmetry": "Au (∥ b)", "relative_intensity": 0, "raman_active": false, "kinetic_energy": "F 49%, Sr 47%"}, {"frequency_cm-1": 111, "symmetry": "Bu (⊥ b)", "relative_intensity": 6, "raman_active": false, "kinetic_energy": "Sr 62%, F 34%"}, {"frequency_cm-1": 112, "symmetry": "Bg", "relative_intensity": null, "raman_active": true, "kinetic_energy": "Sr 69%, F 28%"}, {"frequency_cm-1": 113, "symmetry": "Ag", "relative_intensity": null, "raman_active": true, "kinetic_energy": "Sr 72%, F 16%"}, {"frequency_cm-1": 113, "symmetry": "Bu (⊥ b)", "relative_intensity": 7, "raman_active": false, "kinetic_energy": "Sr 63%, F 26%"}, {"frequency_cm-1": 115, "symmetry": "Au (∥ b)", "relative_intensity": 0, "raman_active": false, "kinetic_energy": "F 61%, Sr 34%"}, {"frequency_cm-1": 121, "symmetry": "Bg", "relative_intensity": null, "raman_active": true, "kinetic_energy": "Sr 80%, F 16%"}, {"frequency_cm-1": 123, "symmetry": "Bu (⊥ b)", "relative_intensity": 13, "raman_active": false, "kinetic_energy": "Sr 44%, F 36%, In 20%"}, {"frequency_cm-1": 123, "symmetry": "Bg", "relative_intensity": null, "raman_active": true, "kinetic_energy": "Sr 66%, In 24%"}, {"frequency_cm-1": 123, "symmetry": "Au (∥ b)", "relative_intensity": 8, "raman_active": false, "kinetic_energy": "Sr 52%, F 35%"}, {"frequency_cm-1": 132, "symmetry": "Bg", "relative_intensity": null, "raman_active": true, "kinetic_energy": "Sr 58%, F 35%"}, {"frequency_cm-1": 136, "symmetry": "Bg", "relative_intensity": null, "raman_active": true, "kinetic_energy": "Sr 53%, In 24%, F 23%"}, {"frequency_cm-1": 136, "symmetry": "Ag", "relative_intensity": null, "raman_active": true, "kinetic_energy": "Sr 79%"}, {"frequency_cm-1": 139, "symmetry": "Bu (⊥ b)", "relative_intensity": 11, "raman_active": false, "kinetic_energy": "Sr 67%, F 22%"}, {"frequency_cm-1": 139, "symmetry": "Au (∥ b)", "relative_intensity": 0, "raman_active": false, "kinetic_energy": "Sr 51%, In 30%, F 19%"}, {"frequency_cm-1": 142, "symmetry": "Au (∥ b)", "relative_intensity": 11, "raman_active": false, "kinetic_energy": "F 62%, Sr 30%"}, {"frequency_cm-1": 143, "symmetry": "Bu (⊥ b)", "relative_intensity": 9, "raman_active": false, "kinetic_energy": "Sr 59%, F 26%, In 15%"}, {"frequency_cm-1": 146, "symmetry": "Au (∥ b)", "relative_intensity": 2, "raman_active": false, "kinetic_energy": "Sr 36%, In 33%, F 31%"}, {"frequency_cm-1": 146, "symmetry": "Ag", "relative_intensity": null, "raman_active": true, "kinetic_energy": "F 53%, Sr 44%"}, {"frequency_cm-1": 149, "symmetry": "Bg", "relative_intensity": null, "raman_active": true, "kinetic_energy": "F 46%, Sr 36%, In 18%"}, {"frequency_cm-1": 155, "symmetry": "Bu (⊥ b)", "relative_intensity": 3, "raman_active": false, "kinetic_energy": "F 58%, Sr 32%"}, {"frequency_cm-1": 156, "symmetry": "Ag", "relative_intensity": null, "raman_active": true, "kinetic_energy": "F 75%, Sr 22%"}, {"frequency_cm-1": 157, "symmetry": "Bg", "relative_intensity": null, "raman_active": true, "kinetic_energy": "F 57%, Sr 26%, In 18%"}, {"frequency_cm-1": 163, "symmetry": "Au (∥ b)", "relative_intensity": 2, "raman_active": false, "kinetic_energy": "F 55%, Sr 43%"}, {"frequency_cm-1": 163, "symmetry": "Bu (⊥ b)", "relative_intensity": 10, "raman_active": false, "kinetic_energy": "F 69%, Sr 22%"}, {"frequency_cm-1": 167, "symmetry": "Ag", "relative_intensity": null, "raman_active": true, "kinetic_energy": "F 48%, Sr 42%"}, {"frequency_cm-1": 172, "symmetry": "Bu (⊥ b)", "relative_intensity": 17, "raman_active": false, "kinetic_energy": "F 52%, Sr 30%, In 17%"}, {"frequency_cm-1": 172, "symmetry": "Au (∥ b)", "relative_intensity": 4, "raman_active": false, "kinetic_energy": "F 74%, Sr 24%"}, {"frequency_cm-1": 176, "symmetry": "Ag", "relative_intensity": null, "raman_active": true, "kinetic_energy": "F 43%, Sr 41%, In 15%"}, {"frequency_cm-1": 180, "symmetry": "Bg", "relative_intensity": null, "raman_active": true, "kinetic_energy": "F 67%, Sr 32%", "motion": "bends InF₇ groups"}, {"frequency_cm-1": 181, "symmetry": "Bu (⊥ b)", "relative_intensity": 0, "raman_active": false, "kinetic_energy": "F 96%", "motion": "bends InF₇ groups"}, {"frequency_cm-1": 183, "symmetry": "Bg", "relative_intensity": null, "raman_active": true, "kinetic_energy": "F 90%", "motion": "bends InF₇ groups"}, {"frequency_cm-1": 184, "symmetry": "Au (∥ b)", "relative_intensity": 12, "raman_active": false, "kinetic_energy": "F 84%, Sr 15%"}, {"frequency_cm-1": 186, "symmetry": "Au (∥ b)", "relative_intensity": 0, "raman_active": false, "kinetic_energy": "Sr 69%, F 28%"}, {"frequency_cm-1": 186, "symmetry": "Bu (⊥ b)", "relative_intensity": 6, "raman_active": false, "kinetic_energy": "F 69%, Sr 26%", "motion": "bends InF₇ groups"}, {"frequency_cm-1": 191, "symmetry": "Ag", "relative_intensity": null, "raman_active": true, "kinetic_energy": "F 76%, Sr 18%"}, {"frequency_cm-1": 193, "symmetry": "Au (∥ b)", "relative_intensity": 8, "raman_active": false, "kinetic_energy": "F 69%, Sr 22%", "motion": "bends InF₇ groups"}, {"frequency_cm-1": 194, "symmetry": "Bu (⊥ b)", "relative_intensity": 13, "raman_active": false, "kinetic_energy": "F 63%, Sr 29%"}, {"frequency_cm-1": 197, "symmetry": "Bg", "relative_intensity": null, "raman_active": true, "kinetic_energy": "F 84%"}, {"frequency_cm-1": 200, "symmetry": "Ag", "relative_intensity": null, "raman_active": true, "kinetic_energy": "F 80%, Sr 17%"}, {"frequency_cm-1": 201, "symmetry": "Bg", "relative_intensity": null, "raman_active": true, "kinetic_energy": "F 84%"}, {"frequency_cm-1": 203, "symmetry": "Bu (⊥ b)", "relative_intensity": 2, "raman_active": false, "kinetic_energy": "F 73%", "motion": "bends InF₇ groups"}, {"frequency_cm-1": 207, "symmetry": "Au (∥ b)", "relative_intensity": 21, "raman_active": false, "kinetic_energy": "F 76%, Sr 18%"}, {"frequency_cm-1": 210, "symmetry": "Ag", "relative_intensity": null, "raman_active": true, "kinetic_energy": "F 72%, Sr 21%"}, {"frequency_cm-1": 213, "symmetry": "Bg", "relative_intensity": null, "raman_active": true, "kinetic_energy": "Sr 50%, F 41%"}, {"frequency_cm-1": 218, "symmetry": "Ag", "relative_intensity": null, "raman_active": true, "kinetic_energy": "F 98%", "motion": "bends InF₇ groups"}, {"frequency_cm-1": 219, "symmetry": "Bu (⊥ b)", "relative_intensity": 3, "raman_active": false, "kinetic_energy": "F 94%", "motion": "bends InF₇ groups"}, {"frequency_cm-1": 222, "symmetry": "Au (∥ b)", "relative_intensity": 10, "raman_active": false, "kinetic_energy": "F 76%", "motion": "bends InF₇ groups"}, {"frequency_cm-1": 229, "symmetry": "Ag", "relative_intensity": null, "raman_active": true, "kinetic_energy": "F 89%", "motion": "bends InF₇ groups"}, {"frequency_cm-1": 234, "symmetry": "Bu (⊥ b)", "relative_intensity": 61, "raman_active": false, "kinetic_energy": "F 74%, In 21%", "motion": "bends InF₇ groups"}, {"frequency_cm-1": 240, "symmetry": "Bg", "relative_intensity": null, "raman_active": true, "kinetic_energy": "F 74%, In 22%", "motion": "bends InF₇ groups"}, {"frequency_cm-1": 241, "symmetry": "Au (∥ b)", "relative_intensity": 5, "raman_active": false, "kinetic_energy": "F 65%, In 27%", "motion": "bends InF₇ groups"}, {"frequency_cm-1": 243, "symmetry": "Ag", "relative_intensity": null, "raman_active": true, "kinetic_energy": "F 77%, In 15%"}, {"frequency_cm-1": 244, "symmetry": "Bu (⊥ b)", "relative_intensity": 55, "raman_active": false, "kinetic_energy": "F 81%", "motion": "bends InF₇ groups"}, {"frequency_cm-1": 248, "symmetry": "Au (∥ b)", "relative_intensity": 34, "raman_active": false, "kinetic_energy": "F 73%, In 24%", "motion": "bends InF₇ groups"}, {"frequency_cm-1": 251, "symmetry": "Bu (⊥ b)", "relative_intensity": 100, "raman_active": false, "kinetic_energy": "F 79%, In 16%", "motion": "bends InF₇ groups"}, {"frequency_cm-1": 252, "symmetry": "Bg", "relative_intensity": null, "raman_active": true, "kinetic_energy": "F 88%", "motion": "bends InF₇ groups"}, {"frequency_cm-1": 255, "symmetry": "Ag", "relative_intensity": null, "raman_active": true, "kinetic_energy": "F 73%, In 19%", "motion": "bends InF₇ groups"}, {"frequency_cm-1": 264, "symmetry": "Au (∥ b)", "relative_intensity": 14, "raman_active": false, "kinetic_energy": "F 95%", "motion": "bends InF₇ groups"}, {"frequency_cm-1": 269, "symmetry": "Ag", "relative_intensity": null, "raman_active": true, "kinetic_energy": "F 83%", "motion": "bends InF₇ groups"}, {"frequency_cm-1": 271, "symmetry": "Bg", "relative_intensity": null, "raman_active": true, "kinetic_energy": "F 97%", "motion": "stretches In–F antisymmetrically"}, {"frequency_cm-1": 278, "symmetry": "Ag", "relative_intensity": null, "raman_active": true, "kinetic_energy": "F 98%", "motion": "bends InF₇ groups"}, {"frequency_cm-1": 278, "symmetry": "Bu (⊥ b)", "relative_intensity": 5, "raman_active": false, "kinetic_energy": "F 98%", "motion": "bends InF₇ groups"}, {"frequency_cm-1": 281, "symmetry": "Bg", "relative_intensity": null, "raman_active": true, "kinetic_energy": "F 98%", "motion": "bends InF₇ groups"}, {"frequency_cm-1": 286, "symmetry": "Au (∥ b)", "relative_intensity": 11, "raman_active": false, "kinetic_energy": "F 97%", "motion": "stretches In–F antisymmetrically"}, {"frequency_cm-1": 293, "symmetry": "Bu (⊥ b)", "relative_intensity": 22, "raman_active": false, "kinetic_energy": "F 97%", "motion": "bends InF₇ groups"}, {"frequency_cm-1": 298, "symmetry": "Bg", "relative_intensity": null, "raman_active": true, "kinetic_energy": "F 95%", "motion": "bends InF₇ groups"}, {"frequency_cm-1": 307, "symmetry": "Ag", "relative_intensity": null, "raman_active": true, "kinetic_energy": "F 96%", "motion": "bends InF₇ groups"}, {"frequency_cm-1": 309, "symmetry": "Au (∥ b)", "relative_intensity": 17, "raman_active": false, "kinetic_energy": "F 94%", "motion": "bends InF₇ groups"}, {"frequency_cm-1": 312, "symmetry": "Bg", "relative_intensity": null, "raman_active": true, "kinetic_energy": "F 96%", "motion": "stretches In–F antisymmetrically"}, {"frequency_cm-1": 315, "symmetry": "Bu (⊥ b)", "relative_intensity": 8, "raman_active": false, "kinetic_energy": "F 92%"}, {"frequency_cm-1": 315, "symmetry": "Ag", "relative_intensity": null, "raman_active": true, "kinetic_energy": "F 86%", "motion": "bends InF₇ groups"}, {"frequency_cm-1": 318, "symmetry": "Au (∥ b)", "relative_intensity": 2, "raman_active": false, "kinetic_energy": "F 99%"}, {"frequency_cm-1": 324, "symmetry": "Ag", "relative_intensity": null, "raman_active": true, "kinetic_energy": "F 97%", "motion": "stretches In–F antisymmetrically"}, {"frequency_cm-1": 325, "symmetry": "Au (∥ b)", "relative_intensity": 5, "raman_active": false, "kinetic_energy": "F 97%", "motion": "bends InF₇ groups"}, {"frequency_cm-1": 327, "symmetry": "Bg", "relative_intensity": null, "raman_active": true, "kinetic_energy": "F 94%"}, {"frequency_cm-1": 327, "symmetry": "Bu (⊥ b)", "relative_intensity": 13, "raman_active": false, "kinetic_energy": "F 97%"}, {"frequency_cm-1": 331, "symmetry": "Bg", "relative_intensity": null, "raman_active": true, "kinetic_energy": "F 97%", "motion": "bends InF₇ groups"}, {"frequency_cm-1": 339, "symmetry": "Ag", "relative_intensity": null, "raman_active": true, "kinetic_energy": "F 97%", "motion": "bends InF₇ groups"}, {"frequency_cm-1": 346, "symmetry": "Ag", "relative_intensity": null, "raman_active": true, "kinetic_energy": "F 99%"}, {"frequency_cm-1": 347, "symmetry": "Bu (⊥ b)", "relative_intensity": 2, "raman_active": false, "kinetic_energy": "F 99%", "motion": "bends InF₇ groups"}, {"frequency_cm-1": 348, "symmetry": "Bg", "relative_intensity": null, "raman_active": true, "kinetic_energy": "F 97%", "motion": "bends InF₇ groups"}, {"frequency_cm-1": 356, "symmetry": "Au (∥ b)", "relative_intensity": 2, "raman_active": false, "kinetic_energy": "F 99%", "motion": "bends InF₇ groups"}, {"frequency_cm-1": 358, "symmetry": "Au (∥ b)", "relative_intensity": 0, "raman_active": false, "kinetic_energy": "F 98%", "motion": "bends InF₇ groups"}, {"frequency_cm-1": 359, "symmetry": "Bu (⊥ b)", "relative_intensity": 12, "raman_active": false, "kinetic_energy": "F 94%", "motion": "bends InF₇ groups"}, {"frequency_cm-1": 363, "symmetry": "Bg", "relative_intensity": null, "raman_active": true, "kinetic_energy": "F 98%", "motion": "bends InF₇ groups"}, {"frequency_cm-1": 369, "symmetry": "Ag", "relative_intensity": null, "raman_active": true, "kinetic_energy": "F 95%", "motion": "bends InF₇ groups"}, {"frequency_cm-1": 369, "symmetry": "Bu (⊥ b)", "relative_intensity": 2, "raman_active": false, "kinetic_energy": "F 97%", "motion": "bends InF₇ groups"}, {"frequency_cm-1": 381, "symmetry": "Au (∥ b)", "relative_intensity": 26, "raman_active": false, "kinetic_energy": "F 89%", "motion": "stretches In–F antisymmetrically"}, {"frequency_cm-1": 386, "symmetry": "Bg", "relative_intensity": null, "raman_active": true, "kinetic_energy": "F 91%", "motion": "stretches In–F antisymmetrically"}, {"frequency_cm-1": 392, "symmetry": "Ag", "relative_intensity": null, "raman_active": true, "kinetic_energy": "F 91%", "motion": "stretches In–F antisymmetrically"}, {"frequency_cm-1": 392, "symmetry": "Bu (⊥ b)", "relative_intensity": 19, "raman_active": false, "kinetic_energy": "F 94%", "motion": "stretches In–F antisymmetrically"}, {"frequency_cm-1": 392, "symmetry": "Bg", "relative_intensity": null, "raman_active": true, "kinetic_energy": "F 92%"}, {"frequency_cm-1": 393, "symmetry": "Au (∥ b)", "relative_intensity": 4, "raman_active": false, "kinetic_energy": "F 96%", "motion": "stretches In–F antisymmetrically"}, {"frequency_cm-1": 402, "symmetry": "Au (∥ b)", "relative_intensity": 10, "raman_active": false, "kinetic_energy": "F 91%", "motion": "stretches In–F antisymmetrically"}, {"frequency_cm-1": 410, "symmetry": "Ag", "relative_intensity": null, "raman_active": true, "kinetic_energy": "F 90%", "motion": "stretches In–F antisymmetrically"}, {"frequency_cm-1": 415, "symmetry": "Bg", "relative_intensity": null, "raman_active": true, "kinetic_energy": "F 83%, In 16%", "motion": "stretches In–F antisymmetrically"}, {"frequency_cm-1": 417, "symmetry": "Bu (⊥ b)", "relative_intensity": 39, "raman_active": false, "kinetic_energy": "F 90%", "motion": "stretches In–F antisymmetrically"}, {"frequency_cm-1": 421, "symmetry": "Ag", "relative_intensity": null, "raman_active": true, "kinetic_energy": "F 88%", "motion": "stretches In–F antisymmetrically"}, {"frequency_cm-1": 432, "symmetry": "Au (∥ b)", "relative_intensity": 19, "raman_active": false, "kinetic_energy": "F 87%", "motion": "stretches In–F antisymmetrically"}, {"frequency_cm-1": 449, "symmetry": "Bg", "relative_intensity": null, "raman_active": true, "kinetic_energy": "F 82%, In 17%", "motion": "stretches In–F antisymmetrically"}, {"frequency_cm-1": 464, "symmetry": "Bu (⊥ b)", "relative_intensity": 3, "raman_active": false, "kinetic_energy": "F 94%", "motion": "stretches In–F"}, {"frequency_cm-1": 469, "symmetry": "Bg", "relative_intensity": null, "raman_active": true, "kinetic_energy": "F 97%", "motion": "stretches In–F"}, {"frequency_cm-1": 469, "symmetry": "Au (∥ b)", "relative_intensity": 1, "raman_active": false, "kinetic_energy": "F 98%", "motion": "stretches In–F symmetrically"}, {"frequency_cm-1": 471, "symmetry": "Ag", "relative_intensity": null, "raman_active": true, "kinetic_energy": "F 99%", "motion": "stretches In–F symmetrically"}, {"frequency_cm-1": 473, "symmetry": "Bu (⊥ b)", "relative_intensity": 0, "raman_active": false, "kinetic_energy": "F 87%", "motion": "stretches In–F"}]}, "ground_state": {"method": "r²SCAN", "program": "dft", "energy_above_hull_meV_per_atom": 0, "magnetic_order": "none"}, "notes_on_the_results": {"notes": ["The Born charges, as means over directions and each element's atoms, are 2.48 for Sr, 3.16 for In and −1.16 for F. A line's dipole needn't follow from the mean Born charges, since their principal values run from −1.56 to −0.79 for F."]}, "run_times": {"this_property": ["r²SCAN DFPT Γ-point phonons, permittivity and Born charges with their ground state (40 atoms, 24 k-points, further k-points of its own for the field's response): 2.8 min on 16 vCPUs (AMD EPYC)."]}}